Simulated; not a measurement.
{"formula": "MgMn2Se3", "space_group": "Immm", "property": "orbital make-up of the electronic states", "method": {"name": "r²SCAN, with Löwdin's projections of the states", "program": "our DFT code", "known_error": "In our tests on 61 crystals, our DFT code and VASP agreed within 0.05 eV on a centre and 1 point on a share nine times in ten, but another choice of orbitals often changes a share by 10 to 60% of itself, and typically moves a centre by 0.1 eV, or by 0.3 for an early metal's d and 0.7 for a metal's p."}, "notes": ["Our DFT code projects the states on free atoms' orbitals, made orthogonal by Löwdin's method, and our own script averages over energy, so counts and shares are approximate.", "A shell's centre is the mean energy of the middle 80% of its filled states, over all its element's atoms, and its marks are the means around their 10% and 90% points. Its count includes its share of the bonds, so a formally empty shell has one too.", "Energies are from the valence-band top, and states are counted down to −12 eV, or −17 for Se 4p. A shell may have gaps between its marks, so its centre is a mean and needn't be a level. Weight in a distant band can pull a mark far out, and the centre too.", "The shares of the highest filled and the lowest empty state are means over any states that are degenerate with them. Those within 0.3 eV can differ, since a flatter band nearby can outweigh that state.", "The rest of the states lies in shells that aren't named, such as most elements' outer s, or in no orbital, as between the atoms. Most metals' empty p shells aren't projected on, so their neighbours' counts and shares take in part of that weight.", "These states are calculated without spin–orbit coupling, which would split Se 4p.", "The remaining notes are on the crystal's structure and ground state.", "A non-collinear magnetic order, of which none was calculated, may be lower.", "r²SCAN can choose the wrong magnetic order, or give one to a crystal that really has none."], "caution": "The crystal's structure or ground state is in some doubt; see the notes after the results.", "values": {"filled_shells": {"Mn 3d": {"electrons_per_atom": 5.3, "centre_eV": -2.98, "lower_mark_eV": -4.2, "upper_mark_eV": -1.1}, "Se 4p": {"electrons_per_atom": 5.2, "centre_eV": -2.96, "lower_mark_eV": -5.0, "upper_mark_eV": -0.8}}, "shares_within_0.3_eV_of_the_valence_band_top_percent": {"Se 4p": 72, "Mn 3d": 26, "the rest": 3}, "shares_within_0.3_eV_of_the_conduction_band_bottom_percent": {"Mn 3d": 78, "Se 4p": 2, "the rest": 20}, "shares_of_the_highest_filled_state_percent": {"Se 4p": 76, "Mn 3d": 22, "the rest": 3}, "shares_of_the_lowest_empty_state_percent": {"Mn 3d": 69, "Se 4p": 1, "the rest": 31}}, "structure": {"cell": {"a": 3.851, "b": 5.444, "c": 11.544}, "sites": [["Mg", "2a", 0, 0, 0], ["Mn", "4i", 0, 0, 0.3334], ["Se", "2d", 0.5, 0, 0.5], ["Se", "4j", 0.5, 0, 0.1676]], "relaxed_in": "r²SCAN", "starting_structure": "a calculated one from the Alexandria database"}, "ground_state": {"method": "r²SCAN", "program": "our DFT code", "energy_above_hull_meV_per_atom": 36, "magnetic_order": "antiferromagnetic"}, "notes_on_the_results": {"notes": ["The remaining notes are on the crystal's structure and ground state.", "In its magnetic order, a distortion shifts atoms by up to 0.02 Å, which is averaged out in the structure that is given.", "Without a U, the gap in r²SCAN of a compound with moments on an open d shell can be several times too narrow."]}, "run_times": {"this_property": ["Our DFT code, r²SCAN single point with density of states (12 atoms, 7×7×7 k-mesh, 15×15×15 k-mesh for the density of states, spin-polarised): 3.3 min on 16 vCPUs (AMD EPYC)."]}}